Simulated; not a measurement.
{"formula": "MgZn7Se8", "space_group": "F-43m", "property": "point defect", "of": {"defect": "La on Mg's site"}, "method": {"name": "HSE06 supercell at one k-point, with the atoms relaxed from where r²SCAN left them after a search in PBEsol, and corrected for its size, with r²SCAN's changes of energy in a larger supercell of 128 atoms", "program": "VASP 6.6.1, with our DFT code for the band gap and the permittivities, and pydefect 0.10.1 for the correction", "known_error": "Twenty donors' levels were 0.13 eV from measured ones on average, but the eight deeper than 0.1 eV were 0.3 off and the worst 1.2; those tests had no larger supercell and no relaxation in the hybrid. This method failed a later check on impurities of many sorts, though it would have passed without the cases in Ge. It missed 11 of 52 measured levels, and we allowed at most a fifth. With each missed one put at a band edge, it was off by 17% of the gap on average, and a guess of mid-gap by 24%. That leaves out 54 more, which it hadn't settled or hadn't been run for. Of the 33 in hosts other than Ge it missed 2, and was off by 9%, against that guess's 24%."}, "notes": ["Charges from +1 to −1 were calculated, in a supercell of 64 atoms whose images lie 11.4 Å apart. There, at one mean-value k-point, away from Γ, VASP relaxed eleven defect structures with PBEsol, and then, with r²SCAN, the best at each charge that the defect held. A relaxation stops, often at its first step in the second functional, once it is predicted to gain under 4 meV more in the first or 8 meV in the second, and that gain is counted. One that runs out of steps may have up to 50 meV left. The size correction (after Kumagai and Oba) uses a static permittivity of 9.1.", "Only the nearest neighbours are listed, so longer bonds may be left out.", "The remaining notes are on the crystal's structure and ground state.", "The gap in r²SCAN is typically 20 to 30% too narrow, by our tests."], "caution": "Some of these results are doubtful; see the notes after them.", "structure": {"cell": {"a": 11.402}, "sites": [["Mg", "4a", 0, 0, 0], ["Zn", "4b", 0.5, 0.5, 0.5], ["Zn", "24g", 0, 0.25, 0.25], ["Se", "16e", 0.128, 0.128, 0.128], ["Se", "16e", 0.6251, 0.6251, 0.6251]], "relaxed_in": "r²SCAN", "starting_structure": "an ordered model of a disordered alloy, made by putting other elements into a structure from the Materials Project or the Crystallography Open Database and relaxing it with the learned potential PET-OMat"}, "values": {"host_band_gap_eV": 2.49, "stable_charges": [1, 0], "transition_levels": [{"charges": "+1/0", "above_valence_band_eV": 2.47, "below_conduction_band_eV": 0.02, "kind": "shallow donor"}]}, "ground_state": {"method": "r²SCAN", "program": "our DFT code", "energy_above_hull_meV_per_atom": 9, "magnetic_order": "none"}, "notes_on_the_results": {"notes": ["VASP then relaxed the perfect cell and three of the defect's structures in HSE06, on the same lattice. The perfect cell's atoms hardly moved. The valence-band top is the perfect cell's highest level, moved by r²SCAN's step from its k-point to the true top, and the gap of 2.5 eV is HSE06's by our DFT code.", "With r²SCAN, VASP also relaxed the states that are stable or nearly so in a larger supercell, of 128 atoms whose images lie 16.1 Å apart, and corrected them likewise. That changed their energies by +0.08 eV at +1. HSE06 wasn't run in that cell, and its energies at those charges are given the same changes.", "As the Fermi level rises through the gap, the defect's charge goes from +1 to 0. (+1/0) is shallow: no deeper state of its electron was found, and a hydrogen-like model with a calculated band mass of 0.14 free-electron masses binds it by roughly 0.024 eV. No negative state was found to be stable in the gap (though the crossing (+1/−1) lies only 0.43 eV inside the conduction band).", "Counting from the valence-band top, the study from r²SCAN's energies, in the same gap, has (+1/0) shallow, about 0.024 eV from the conduction-band bottom by a hydrogen-like model.", "At a charge of +1, it has 4 Se at 2.80 Å, where Mg had 4 Se at 2.53 Å.", "In HSE06 some of the charge is in a band at a charge of 0, so that state is left out.", "The defect's own relaxation in HSE06 gained 0.10 eV at +1 and 0.03 eV at −1.", "Where La has a partly filled d or f shell, its levels are less sure, since its starting structures and spins come from semilocal functionals, and a hybrid too can misplace such a shell. At a charge of −1 the extra electrons spread widely from each of the search's usual starting structures that settled in PBEsol, whose conduction band lies too low. So three distorted starting structures were relaxed again at a k-point where that band lies 0.82 eV higher. The lowest structure that kept those electrons localised was relaxed in r²SCAN at the usual k-point, and kept them there too.", "These further numbers aren't settled. A state at a charge of 0 isn't counted, since some of the charge is in a band. If it is counted, then by HSE06's own states, at +1, 0 and −1, (+1/0) lies 0.43 eV inside the conduction band. The energy of so spread an electron depends on the cell. At its one k-point, the perfect crystal's lowest empty level lies 0.87 eV above the conduction-band bottom, and the electron gains up to 0.09 eV by exchange with itself.", "A shallow level's depth isn't the hybrid's own, since the model takes its mass and permittivity from the study in r²SCAN. HSE06 often makes so wide a gap too narrow, by a few tenths of an eV or, in the widest, by over 2 eV, so levels may lie further from one edge or both than is given, and one just inside the true gap may be missed.", "The functionals r²SCAN, HSE06 and DD-RSH-CAM agree that this defect can turn positive (a donor level), and that it is stable at a charge of +1 and 0. A level counts here however deep it is, and needn't dope the crystal. The one level that can be compared is (+1/0): r²SCAN, HSE06 and DD-RSH-CAM make it shallow by the same hydrogen-like model, and differ by under 1% of the gap. These results aren't independent: each hybrid starts from r²SCAN's structures and spins and tries no other charge, and r²SCAN takes HSE06's band edges.", "Across a series of dopants on Mg's site in this crystal, r²SCAN and HSE06 agree on the trend of the levels that both give as values. Among 6 dopants, 12 pairs of those levels have the same charges and lie at least 5% of the gap apart in some functional, and both put 12 of these pairs in the same order. That leaves out any level that one of them doesn't settle, on which they may agree less. On whether a dopant can turn positive, negative, both or neither anywhere in the gap, they agree for 6 of the 6 whose stable charges both give. DD-RSH-CAM has too few of those levels to be compared."]}, "run_times": {"this_property": ["Our DFT code, r²SCAN single point (16 atoms, 3×3×3 k-mesh): 11 s on 4 vCPUs (AMD EPYC).", "Our DFT code, HSE06 single point with band energies (16 atoms, 3×3×3 k-mesh, bands at 1 k-point): 47 s on 16 vCPUs (AMD EPYC).", "Our DFT code, r²SCAN single point with band energies (16 atoms, 4×4×4 k-mesh, bands at 4 k-points): 15 s on 4 vCPUs (AMD EPYC).", "Our DFT code, r²SCAN DFPT Γ-point phonons, permittivity and Born charges with their ground state (16 atoms, 4×4×4 k-mesh, further k-points of its own for the field's response): 81 s on 16 vCPUs (AMD EPYC).", "pydefect, finite-size charge corrections, 15 runs: 1 to 3 s each on 4 vCPUs, summing to 32 s.", "Its runs, timed or not, include those on the perfect crystal, and the semilocal search for the defect's structures."]}}